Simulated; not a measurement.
{"formula": "Mg2Ni2RhZn5", "space_group": "P4/mbm", "property": "orbital make-up of the electronic states", "method": {"name": "r²SCAN, with Löwdin's projections of the states", "program": "our DFT code", "known_error": "In our tests on 61 crystals, our DFT code and VASP agreed within 0.05 eV on a centre and 1 point on a share nine times in ten, but another choice of orbitals often changes a share by 10 to 60% of itself, and typically moves a centre by 0.1 eV, or by 0.3 for an early metal's d and 0.7 for a metal's p."}, "notes": ["Our DFT code projects the states on free atoms' orbitals, made orthogonal by Löwdin's method, and our own script averages over energy, so counts and shares are approximate.", "A shell's centre is the mean energy of the middle 80% of its filled states, over all its element's atoms, and its marks are the means around their 10% and 90% points. Its count includes its share of the bonds, so a formally empty shell has one too.", "In our tests against measurement (in arXiv:1505.05245 and arXiv:2007.11150), r²SCAN put the d states of Zn and Cd 1.6 to 3.2 eV too high.", "Energies are from the Fermi level, and states are counted down to −12 eV, or −17 for Zn 3d. A shell may have gaps between its marks, so its centre is a mean and needn't be a level. Weight in a distant band can pull a mark far out, and the centre too.", "Densities of states are of both spins, and are converged to about 5%, except beside narrow peaks and in dips. Those at the Fermi level are averaged over about 0.1 eV, so beside a steep edge they take in its tail."], "caution": "Some of these results are doubtful; see the notes after them.", "structure": {"cell": {"a": 8.613, "c": 3.797}, "sites": [["Mg", "4g", 0.1769, 0.6769, 0], ["Ni", "4g", 0.3826, 0.8826, 0], ["Rh", "2a", 0, 0, 0], ["Zn", "2c", 0, 0.5, 0.5], ["Zn", "8j", 0.0684, 0.2024, 0.5]], "relaxed_in": "r²SCAN", "starting_structure": "a calculated one from the Alexandria database"}, "values": {"filled_shells": {"Ni 3d": {"electrons_per_atom": 9.1, "centre_eV": -1.83, "lower_mark_eV": -2.9, "upper_mark_eV": -1.0}, "Rh 4d": {"electrons_per_atom": 8.8, "centre_eV": -2.23, "lower_mark_eV": -4.3, "upper_mark_eV": -0.9}, "Zn 3d": {"electrons_per_atom": 10.0, "centre_eV": -7.53, "lower_mark_eV": -8.0, "upper_mark_eV": -7.1}}, "states_at_the_fermi_level_per_eV_per_atom": 0.35, "mean_states_per_eV_per_atom_in_ranges_from_the_fermi_level": {"−1.5 to 0 eV": 0.71, "−0.3 to 0 eV": 0.42, "0 to 0.3 eV": 0.32, "0 to 1.5 eV": 0.29}, "shares_at_the_fermi_level_percent": {"Ni 3d": 26, "Rh 4d": 15, "Zn 3d": 1, "the rest": 58}, "states_at_the_fermi_level_per_eV_per_atom_of_its_element": {"Ni 3d": 0.46, "Rh 4d": 0.52, "Zn 3d": 0.007}}, "ground_state": {"method": "r²SCAN", "program": "our DFT code", "energy_above_hull_meV_per_atom": 65, "magnetic_order": "none"}, "notes_on_the_results": {"notes": ["Within 1.5 eV of the Fermi level the density of states, per eV and atom and averaged over about 0.1 eV, is highest (1.67) at −1.35 eV. It stays above half of that from −2.78 to −1.07 eV, which reaches beyond those 1.5 eV. Within 1.5 eV of the Fermi level it is lowest (0.25) at +1.35 eV.", "The rest of the states lies in shells that aren't named, such as most elements' outer s, or in no orbital, as between the atoms. At the Fermi level it is so large that the named shells are a poor description. Most metals' empty p shells aren't projected on, so their neighbours' counts and shares take in part of that weight."]}, "run_times": {"this_property": ["Our DFT code, r²SCAN single point with density of states (20 atoms, 144 k-points, 1,088-point k-mesh for the density of states): 24 s on 16 vCPUs (AMD EPYC)."]}}